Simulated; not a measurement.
{"formula": "Ra3CdNb2O9", "space_group": "P-3m1", "property": "orbital make-up of the electronic states", "method": {"name": "r²SCAN, with Löwdin's projections of the states", "program": "our DFT code", "known_error": "In our tests on 61 crystals, our DFT code and VASP agreed within 0.05 eV on a centre and 1 point on a share nine times in ten, but another choice of orbitals often changes a share by 10 to 60% of itself, and typically moves a centre by 0.1 eV, or by 0.3 for an early metal's d and 0.7 for a metal's p."}, "notes": ["Our DFT code projects the states on free atoms' orbitals, made orthogonal by Löwdin's method, and our own script averages over energy, so counts and shares are approximate.", "A shell's centre is the mean energy of the middle 80% of its filled states, over all its element's atoms, and its marks are the means around their 10% and 90% points. Its count includes its share of the bonds, so a formally empty shell has one too.", "What a shell has below the lowest energy that is counted, as in the 2s bands of N, O and F, is left out, so its count can be short.", "In our tests against measurement (in arXiv:1505.05245 and arXiv:2007.11150), r²SCAN put the d states of Zn and Cd 1.6 to 3.2 eV too high.", "Energies are from the valence-band top, and states are counted down to −12 eV, or −17 for Cd 4d. A shell may have gaps between its marks, so its centre is a mean and needn't be a level. Weight in a distant band can pull a mark far out, and the centre too.", "The shares of the highest filled and the lowest empty state are means over any states that are degenerate with them. Those within 0.3 eV can differ, since a flatter band nearby can outweigh that state.", "The rest of the states lies in shells that aren't named, such as most elements' outer s, or in no orbital, as between the atoms. Most metals' empty p shells aren't projected on, so their neighbours' counts and shares take in part of that weight.", "The empty d shell of Ra is projected on for the shares, and not for the counts.", "The d shell of Ra is wide enough to take in part of the neighbours' states, so its weight in the filled states can be too high.", "The values leave out spin–orbit coupling.", "The remaining notes are on the crystal's structure and ground state.", "Nearly all the compounds of Ra from which the hull is built are copies of like elements' compounds, so a missing competing phase is likelier than usual.", "In a wide-gap oxide of Ti, V, Nb, Ta, Mo or W, the gap in r²SCAN is typically 0 to 15% below the measured edge of absorption, by our tests."], "values": {"filled_shells": {"Cd 4d": {"electrons_per_atom": 9.9, "centre_eV": -6.29, "lower_mark_eV": -6.5, "upper_mark_eV": -4.6}, "Nb 4d": {"electrons_per_atom": 2.6, "centre_eV": -3.09, "lower_mark_eV": -5.2, "upper_mark_eV": -2.0}, "O 2p": {"electrons_per_atom": 5.1, "centre_eV": -1.7, "lower_mark_eV": -4.0, "upper_mark_eV": -0.3}}, "shares_within_0.3_eV_of_the_valence_band_top_percent": {"O 2p": 94, "Cd 4d": 2, "Ra 6d": 1, "the rest": 2}, "shares_within_0.3_eV_of_the_conduction_band_bottom_percent": {"Nb 4d": 71, "O 2p": 18, "Ra 6d": 6, "the rest": 5}, "shares_of_the_highest_filled_state_percent": {"O 2p": 96, "Cd 4d": 2, "Ra 6d": 1, "the rest": 2}, "shares_of_the_lowest_empty_state_percent": {"Nb 4d": 69, "O 2p": 18, "Ra 6d": 5, "the rest": 8}}, "structure": {"cell": {"a": 5.96, "c": 7.345}, "sites": [["Ra", "1a", 0, 0, 0], ["Ra", "2d", "1/3", "2/3", 0.3334], ["Cd", "1b", 0, 0, 0.5], ["Nb", "2d", "1/3", "2/3", 0.8304], ["O", "3e", 0.5, 0, 0], ["O", "6i", 0.1781, 0.8219, 0.6866]], "relaxed_in": "r²SCAN", "starting_structure": "a guess, made by putting other elements into another crystal's structure, with its cell estimated from like compounds, by learned potentials and a fit to DFT's volumes"}, "ground_state": {"method": "r²SCAN", "program": "our DFT code", "energy_above_hull_meV_per_atom": 0, "magnetic_order": "none"}, "run_times": {"this_property": ["Our DFT code, r²SCAN single point with density of states, 2 runs (15 atoms, 100 k-points, 968-point k-mesh for the density of states): 36 to 46 s each on 16 vCPUs (Intel Xeon).", "Of these, the runs added for the analysis of the shells (methods run: r²SCAN) used 12 vCPU-minutes.", "Of these, the runs added for the analysis of the band edges (methods run: r²SCAN) used 9.6 vCPU-minutes.", "A calculation may also rest on runs that weren't added for it."]}}